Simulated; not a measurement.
{"material": "amorphous Zn₇₈Si₂₂ oxide", "nominal_atomic_percent": {"O": 54.95, "Si": 9.91, "Zn": 35.14}, "how_its_cells_were_made": "The learned potential PET-MAD-S 1.6 cooled 6 melts of about 101 atoms (starting temperature 3600 to 3700 K) at 79 to 82 K/ps, with its pressure corrected to DFT's, to 45% of their starting temperature, and then to 300 K in a few ps. VASP, in r²SCAN+rVV10 without spin, then relaxed each glass's atoms and volume at 0 K. Springs kept the hot anions from pairing. So fast a quench leaves more disorder than a real glass has, and the composition may really crystallise or unmix.", "cell": "Number 4 of 6. One cell's values scatter about the glass's.", "atoms_in_the_cell": {"O": 55, "Si": 10, "Zn": 35}, "structure": {"method": "A learned potential's quench, last relaxed in r²SCAN+rVV10 by our DFT code.", "cubic_cell_side_angstrom": 10.82, "positions_angstrom": {"O": [[4.62, 9.63, 7.14], [1.05, 0.6, 4.5], [9.58, 10.34, 7.55], [4.4, 10.68, 9.5], [4.4, 1.7, 7.08], [0.56, 9.14, 6.02], [1.86, 3.44, 2.67], [1.76, 1.22, 9.69], [1.69, 6.33, 4.99], [9.52, 1.64, 9.23], [4.29, 2.86, 1.23], [2.48, 7.14, 8.28], [3.97, 4.94, 7.19], [0.94, 8.94, 3.25], [6.54, 7.23, 2.99], [1.61, 3.53, 5.7], [6.73, 1.96, 5.27], [7.06, 3.54, 7.82], [1.73, 0.4, 7.05], [2.34, 8.66, 10.6], [9.22, 8.09, 1.82], [6.54, 3.11, 2.72], [6.3, 5.18, 5.07], [3.96, 2.41, 4.41], [5.67, 9.24, 1.15], [3.25, 0.25, 1.73], [6.68, 0.25, 8.14], [2.6, 4.8, 10.7], [8.99, 4.7, 9.47], [0.29, 0.18, 1.13], [6.43, 6.18, 8.37], [8.71, 2.12, 1.13], [6.47, 4.25, 0.42], [5.46, 9.92, 4.63], [0.43, 6.8, 9.91], [7.22, 7.04, 10.69], [2.97, 9.8, 5.11], [6.31, 1.47, 0.62], [0.65, 9.06, 8.68], [6.18, 8.73, 9.06], [3.47, 7.89, 2.58], [8.72, 5.45, 1.85], [9.74, 7.59, 7.23], [3.99, 5.08, 3.31], [9.66, 2.77, 3.81], [1.68, 3.76, 8.31], [7.59, 0.17, 2.64], [10.65, 5.19, 6.97], [4.63, 6.78, 10.2], [4.4, 7.57, 5.5], [9.43, 6.65, 4.1], [10.44, 2.6, 6.95], [0.4, 6.2, 2.16], [0.12, 3.54, 0.5], [8.18, 10.46, 0.09]], "Si": [[0.71, 3.85, 7.04], [5.88, 2.96, 1.26], [1.54, 7.89, 9.38], [1.53, 10.42, 5.65], [6.05, 7.19, 9.55], [10.47, 9.02, 7.38], [9.67, 6.64, 2.45], [5.47, 10.05, 8.46], [4.4, 9.16, 5.62], [7.76, 0.81, 1.16]], "Zn": [[2.23, 4.6, 4.18], [8.98, 4.03, 0.49], [3.32, 4.53, 1.61], [4.03, 8.04, 0.74], [10.46, 9.55, 2.07], [7.62, 6.19, 4.33], [2.62, 9.72, 2.92], [3.09, 1.92, 2.73], [7.01, 4.61, 9.42], [6.3, 9.35, 2.98], [6.37, 1.91, 7.17], [7.92, 2.02, 3.8], [0.06, 2.08, 5.05], [5.92, 5.02, 6.89], [1.73, 7.22, 3.24], [10.67, 6.65, 5.64], [8.39, 0.05, 8.98], [1.77, 3.09, 10.13], [0.01, 3.1, 2.41], [8.95, 3.17, 8.16], [9.92, 6.15, 8.58], [0.22, 0.97, 8.15], [4.73, 6.81, 3.69], [2.99, 6.54, 6.45], [4.82, 0.09, 0.58], [5.09, 1.0, 5.05], [6.85, 5.98, 1.48], [0.81, 5.45, 0.4], [7.64, 8.7, 0.71], [3.37, 5.5, 9.04], [10.36, 1.53, 0.1], [3.45, 3.17, 6.38], [5.4, 3.74, 4.16], [3.16, 0.91, 8.32], [1.91, 10.57, 0.19]]}}, "density": {"method": "The volume that VASP's r²SCAN+rVV10 gave after the learned potential's quench.", "known_error": "It was 4% from the measured density (root mean square) in 45 oxide glasses and dense films.", "g_per_cm3": 4.52}, "thermal_conductivity": {"method": "Calculated by the harmonic theory of Allen and Feldman, in r²SCAN+rVV10 without spin, by our plane-wave PAW DFT code. That relaxed the cell's atoms again at its volume, to 0.003 eV/Å, and found its force constants by perturbation theory, at 500 eV and Γ. They were interpolated to 4×4×4 wavevectors, with the long-ranged forces of the Born charges. A mode's diffusivity sums its couplings to the others by the heat flux, and we gave that sum's delta function a Gaussian's standard deviation of 1.1 meV, which is four spacings of the lower half of the modes. The modes have Bose–Einstein statistics, and the structure is frozen at every temperature. Anharmonicity, the long free paths of sound waves, any electrons' heat and a film's interfaces are left out.", "known_error": "It usually reads low, and it failed its check on films. For about 55 bulk oxide glasses at room temperature, it gave a median 0.8 of the measured value, and 0.65 to 1.1 for eight in ten. About a quarter of those were measured as diffusivities, which we multiplied by our own heat capacities. For 19 oxide and nitride films the median was 0.8 too, but that range was 0.5 to 1.6, and it predicted the changes between one laboratory's films no better than assuming none. In–Zn and In–Ga–Zn oxides read 0.45 to 0.75, and no oxide of Hf or Zr could be checked. Other temperatures are nearly unchecked, and the cold values can be much lower still, as Si₃N₄'s was at 100 K.", "at_300_k_w_per_m_k": 0.656, "along_x_y_and_z_at_300_k_w_per_m_k": [0.616, 0.673, 0.678], "by_temperature_w_per_m_k": {"100 K": 0.416, "150 K": 0.518, "200 K": 0.582, "250 K": 0.626, "300 K": 0.656, "400 K": 0.693, "500 K": 0.715, "600 K": 0.728}}, "dielectric_response": {"method": "Perturbation theory in r²SCAN+rVV10 by our DFT code, on a shifted 2×2×2 mesh, with the ions' part from the harmonic modes at Γ. One soft mode can dominate that part in a cell.", "known_error": "These weren't themselves checked against measurements. In 356 oxide cells both constants were a median 2% above those of a method in VASP, whose static constant erred by about 25% against measured oxides. That one was 1.6 to 1.8 times too high for five of nine films with much La or Zr, and only 0.4 to 0.6 of the four highest measured constants, those of Nb₂O₅, SrTa₂O₆, LaLuO₃ and a bismuth borate.", "electronic_dielectric_constant": 3.37, "static_dielectric_constant": 12.0, "mean_born_charges_e": {"O": -1.88, "Si": 3.18, "Zn": 2.05}}, "run_times": ["r²SCAN+rVV10 relaxation, perturbation theory with a field and Allen–Feldman sums in our DFT code (100 atoms): 671 s on 16 vCPUs (AMD EPYC)."]}